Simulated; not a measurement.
{"formula": "Mg6AuGa5", "space_group": "Cmmm", "property": "optical response and colour of a metal", "method": {"name": "r²SCAN", "program": "dft", "known_error": "In our tests on 21 metals, its reflectance near 633 nm missed the measured one by 4 percentage points in the median, but by 19 to 28 in copper, TiN and AuAl₂, and in an earlier test by 38 in VN."}, "notes": ["The spectrum is that of independent particles, without local fields or spin–orbit coupling. The free electrons' damping isn't calculated, but taken as 0.1 eV. The transitions between bands are smeared by 0.1 eV, and their lifetimes, which would smooth peaks and dips, are left out.", "A reflectance is a flat surface's at normal incidence, and the colour is that of its mirror reflection in daylight. They and ε are means over polarisations. The film is free-standing and has that mean ε, and the sunlight is AM1.5G. The sphere is far smaller than the wavelength, and a value for a range is a mean over photon energy. The dip is the lowest clear local minimum from 390 to 750 nm, and its place is only rough.", "The lowest plasmon is taken as the first energy at which ε₁ rises through zero with an ε₂ under 2, or under 5 if that zero is sharp. The strongest peak of energy loss can lie far higher. Over 8 eV ε₁ often grazes zero, so the plasmon can be many eV wide, and another zero could have counted. Its energy hasn't been tested against measurement."], "structure": {"cell": {"a": 4.642, "b": 13.918, "c": 6.82}, "sites": [["Mg", "4k", 0, 0, 0.2418], ["Mg", "8n", 0, 0.3365, 0.2484], ["Au", "2b", 0.5, 0, 0], ["Ga", "2c", 0.5, 0, 0.5], ["Ga", "4i", 0, 0.1703, 0], ["Ga", "4j", 0, 0.1679, 0.5]], "relaxed_in": "r²SCAN", "starting_structure": "a calculated one from the Alexandria database"}, "values": {"unscreened_plasma_energy_of_free_electrons_eV": 8.9, "least_unscreened_plasma_energy_over_polarisations_eV": 8.73, "polarisation_of_plasmon_and_onset": "none, as they are those of the mean ε", "lowest_plasmon_eV": 13.12, "interband_onset_eV": null, "reflectance_percent": {"450 nm": 57, "550 nm": 88, "633 nm": 93, "650 nm": 94}, "permittivity_at_633_nm": {"ε1": -26, "ε2": 4.9}, "dip_in_reflectance": {"wavelength_nm": 460, "reflectance_percent": 57}, "interband_ε2": {"0.5 eV": 126, "0.75 eV": 65, "1 eV": 27, "1.25 eV": 13, "1.5 eV": 7.5, "2 eV": 3.8, "3 eV": 15, "5 eV": 2.3}, "plasmonic_quality_−ε1/ε2_at_633_nm": 5.3, "colour_CIELAB": {"L*": 94, "a*": -2, "b*": 21, "C*": 21}, "sunlight_absorbed_by_an_opaque_piece_percent": 12, "daylight_through_a_10_nm_film_percent": 36, "width_of_hyperbolic_range_eV": 0.0, "absorption_of_a_small_sphere_in_water_um2_per_um3": {"400 to 700 nm": 14, "700 to 1350 nm": 0.56}, "mean_interband_ε2_from_800_to_2500_nm": 40}, "ground_state": {"method": "r²SCAN", "program": "dft", "energy_above_hull_meV_per_atom": 49, "magnetic_order": "none"}, "notes_on_the_results": {"notes": ["The free electrons' plasma energy is 8.90 eV (9.0 along a, 9.0 along b and 8.7 along c). With the transitions between bands, the lowest plasmon lies at 13.12 eV, where the mean ε₁ rises through zero and ε₂, with the free electrons' part, is 0.28.", "Up to 8 eV, the mean ε₂ of the transitions between bands has a local peak of 15 at 3.0 eV. It is already over 1 at 0.3 eV, the lowest energy that is looked at, so no onset is given. A clear window, in which it stays under 1 just above the plasmon, is looked for only where the plasmon lies under 5 eV.", "Between 0.5 and 5 eV, a small sphere of it in water absorbs with its most prominent peak at 2.60 eV, where its cross-section for each volume is 29 μm² per μm³ and ε is −7.5 + 7.4i for the polarisation that absorbs most. By 5 eV that cross-section has risen further, to 104. The sphere's plasmon needs ε₁ near −3.5 and a small ε₂."]}, "run_times": {"this_property": ["r²SCAN single point with independent-particle optics (12 atoms, 320 k-points, 80-point k-mesh for the optics, 141 bands, k·p interpolation between the k-points): 1.8 min on 4 vCPUs (AMD EPYC)."]}}